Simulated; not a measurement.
{"step": "Al(CH3CH(CH2)CH3)3F* → Al(CH3CH(CH2)CH3)3* + F*", "abbreviations": {"CH3CH(CH2)CH3": "isobutyl, C4H9"}, "face": "γ-TiAl(110)", "about": "Part of a network of reactions for the thermal atomic layer deposition of TiAl on itself. The slab was cut from the crystal at rev-vdW-DF2's lattice (a = 2.808, c = 4.064 Å), and is 8.4 Å thick, with its lowest 57% of atoms held and Al outermost. Its indices are those of the usual four-atom cell, whose a is √2 times that one. In rev-vdW-DF2 it had the lowest surface energy, by only 1 to 3%, of 8 endings of 5 low-index faces that aren't polar, each in its smallest cell, at chemical potentials midway between those of the film's equilibria with its two neighbouring solids. In rev-vdW-DF2's tests of this slab with Cl, CO and an adatom, a finer k-mesh than the energies' moved an energy of adsorption by up to 0.02 eV (1.3%), a wider cell (where the site was the same) by 0.02 eV (1.4%), and more held layers by 0.09 eV (6.0%), where the percentages are of those energies' mean size. The film is taken to be this form of the crystal, though it may grow in another, or be amorphous. The clean slab has no moment in rev-vdW-DF2, but r²SCAN+rVV10 has a magnetic state that is 5 meV an atom lower, which isn't used.", "method": "Plane-wave PAW DFT in our DFT code. rev-vdW-DF2 made the structures and vibrations, from starts that learned potentials proposed, and r²SCAN+rVV10, optB88-vdW and RPBE are single points on those structures. optB88-vdW is close kin to rev-vdW-DF2, so their agreement shows little, and RPBE has no dispersion, so it binds large fragments too weakly. A star marks what is adsorbed. Each fragment is alone in its cell on a clean face, where a film that grows is crowded and rough. Energies are electronic, with no zero-point energy unless they say so. The slab is Al64Ti48, with its lowest 64 atoms held, in a cell of 1.83 nm² by 27.5 Å, with a dipole correction. Its k-mesh is 2×2 shifted for structures and 2×2 shifted for energies, which are extrapolated from a Gaussian smearing of 0.2 eV. Each energy had a search for lower electronic states. rev-vdW-DF2's also tested for a magnet, and the other methods have spin only where it found one. Wavenumbers are with the slab held still, so by the reduced mass the stretch of a bond to one of its atoms is too low, by up to about half where that atom is much the lighter. Reactants and products are each at their lowest found, and apart, from runs that aren't among those timed here. For a metal complex that any cycle doses, a whole silane, H2, O2, O3 and N2O, that is only among the forms in which it lands from the gas. Atoms count as bonded within 1.22 times the sum of their covalent radii plus 0.1 Å, and hollows of different stacking aren't told apart.", "search": "The learned potential PET-MAD began 18 scans and 40 guesses with the bonds half made, and refined the lowest, which it also tried at 24 other places. Another learned potential climbed from 32 copies of the lowest tops. DFT tried 4 of the lowest paths, and a lower one may exist. Moves between sites and conformers are taken to be faster than the step. One calculator jumped between all these structures, which is the likely cause of any warning on its trajectory's energy.", "known_errors": ["Against 15 barriers of small molecules on Ru, Rh, Ir and NiAl, derived from measurements (three are those of functionals that match molecular beams, one of them RPBE), the mean absolute error was 0.41 eV (46% of the mean size) in rev-vdW-DF2, 0.50 (55%) in r²SCAN+rVV10, 0.35 (39%) in optB88-vdW and 0.16 (18%) in RPBE. On average rev-vdW-DF2 put the 7 from the gas 0.56 eV (77%) too low, the 5 splittings on the surface 0.29 eV (31%) too low and the 3 recombinations 0.28 eV (22%) too high. In rev-vdW-DF2, 29 differences between them of over 0.2 eV (0.87 on average) were 58% off, and 86% had the right sign. So rev-vdW-DF2 missed our pass mark (0.2 eV and 25%, with differences under 50% off and 85% right in sign). RPBE met it. Trends between faces are barely tested. No measured case had a halogen, a precursor or a large ligand, or was on Mo or a silicide.", "In all 26 whole reactions that were checked against tabulated enthalpies (of metal halides, carbonyls and RuO₄), all four methods put the way from the gaseous precursor to the film too far uphill, by a mean 1.6 to 1.9 eV a molecule (47% to 57% of the mean size). Their spread doesn't show this error, and how it's shared among the steps is unknown.", "A random 162 steps were searched again on PET-MAD alone, about three times as hard and from another seed. In rev-vdW-DF2 its top was over 0.1 eV lower (about 14% of a typical barrier) in 24, and that much higher in 11. Only 10 of the lower ones were converged saddles that lead to the products, and those were at most 0.5 eV lower.", "As a test of the program alone, VASP made r²SCAN+rVV10 single points on the same structures for 1099 steps of smaller fragments without spin. Its barriers differed from our DFT code's by a mean 0.004 eV (0.6% of their mean size), and by at most 0.03."], "outcome": "On the lowest proposed path DFT couldn't converge this step's saddle, so the barrier is only an estimate, which may be too high or too low. The top is no stationary point: DFT relaxed it with its reacting coordinates held where PET-MAD's path was highest, and with springs on any other bond within the adsorbate that was about to part. Its distances from the slab were held too, as a first relaxation slid away from that point or was otherwise unsound. ", "reaction_energy_eV": {"rev-vdW-DF2": 0.61, "r²SCAN+rVV10": 0.57, "optB88-vdW": 0.79, "RPBE": 0.81, "range": "0.24 eV, 35% of their mean size (0.22 eV without RPBE)", "signs": "agree"}, "in_rev-vdW-DF2": {"apart": {"Al(CH3CH(CH2)CH3)3F*": "C to 1 Al; F to 1 Al", "Al(CH3CH(CH2)CH3)3*": "Al to 2 Al and 1 Ti; C to 1 Al (×2)", "F*": "F to 2 Al"}, "at_the_top": {"bonds_to_the_slab_Å": {"F41–Al(s)": [1.85, 2.12]}, "own_bonds_Å": {"Al1–C2": 2.0, "C2–C5": 1.55, "C5–C7": 1.53, "C5–C11": 1.53, "Al1–C15": 1.99, "C15–C18": 1.54, "C18–C20": 1.53, "C18–C24": 1.53, "Al1–C28": 1.98, "C28–C31": 1.54, "C31–C33": 1.53, "C31–C37": 1.53}, "bader_charge_e": -1.16, "bader_charges_e": {"Al1": 2.22, "C2": -0.69, "C5": 0.08, "C7": 0.01, "C11": 0.02, "C15": -0.68, "C18": 0.1, "C20": 0.01, "C24": 0.0, "C28": -0.68, "C31": 0.08, "C33": 0.01, "C37": 0.01, "F41": -0.99}, "work_function_eV": {"clean": 4.27, "with_it": 4.03}, "largest_move_of_a_slab_atom_Å": 0.08, "wavenumbers_cm-1": "124i 29 32 38 53 55 56 71 73 79 83 88 94 106 111 132 156 176 208 227 254 263 268 271 281 286 317 339 341 360 361 380 387 404 426 481 535 579 602 647 672 730 793 795 806 892 896 902 922 930 931 939 944 950 982 994 998 1010 1018 1060 1121 1146 1146 1159 1163 1173 1184 1186 1193 1297 1300 1301 1303 1307 1321 1336 1338 1342 1355 1359 1367 1381 1389 1402 1423 1427 1430 1435 1435 1437 1444 1446 1447 1449 1451 1455 2801 2807 2846 2863 2867 2883 2891 2894 2899 2902 2910 2913 2915 2918 2920 2953 2960 2966 2971 2974 2976 2976 2977 2979 2986 2992 2999"}}, "notes": ["Whatever has over nine atoms other than H is in a wider cell than the rest. Each energy is taken against its own cell's clean slab."], "run_times": ["a search for a fragment's poses with the learned potential PET-MAD (153 atoms): 2,115 s on 16 vCPUs (AMD EPYC).", "a search for a step's saddles with the learned potential PET-MAD (153 atoms): 2,112 s on 16 vCPUs (AMD EPYC).", "rev-vdW-DF2 search for a saddle and its ends in our DFT code, with the learned potential PET-MAD choosing the steps, 3 runs (153 atoms): 719 to 4,511 s each on 16 vCPUs (AMD EPYC).", "rev-vdW-DF2 relaxation of a slab in our DFT code (112 atoms): 58 s on 16 vCPUs (AMD EPYC).", "rev-vdW-DF2 single point on a slab in our DFT code, with a search for lower electronic states, 3 runs (112 to 153 atoms): 32 to 590 s each on 16 vCPUs (AMD EPYC).", "r²SCAN+rVV10 single point on a slab in our DFT code, with a search for lower electronic states, 2 runs (112 to 153 atoms): 96 to 266 s each on 16 vCPUs (AMD EPYC).", "optB88-vdW single point on a slab in our DFT code, with a search for lower electronic states, 2 runs (112 to 153 atoms): 53 to 68 s each on 16 vCPUs (AMD EPYC).", "RPBE single point on a slab in our DFT code, with a search for lower electronic states, 2 runs (112 to 153 atoms): 35 to 40 s each on 16 vCPUs (AMD EPYC).", "searches for saddles and their ends with a learned potential, and not DFT (153 atoms): 20 s on one shared H100.", "rev-vdW-DF2 relaxation of a held top in our DFT code, with the learned potential PET-MAD choosing the steps (153 atoms): 204 s on 16 vCPUs (Intel Xeon).", "rev-vdW-DF2 force constants of an adsorbate by finite differences in our DFT code, 7 runs (153 atoms): 1,233 to 2,607 s each on 16 vCPUs (AMD EPYC, Intel Xeon)."]}